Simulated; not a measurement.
{"formula": "CoP3O9", "space_group": "P-1", "property": "relaxed structure and formation energy", "method": {"name": "r²SCAN+U (U = 2.3 eV on Co)", "program": "dft", "known_error": "On oxides and halides with a U in our tests, it missed measured formation enthalpies by 0.03 eV per atom and volumes by 1% on average. Its competing phases and elements may have used any of our builds. Put on one zero, their energies agreed within 0.13 meV per atom in nine of ten, but about one magnetic run in fifty ended in another state."}, "notes": ["The hull is built from a list of measured and predicted phases of these elements, in the same method. Most of those were relaxed by a learned potential and then loosely by DFT, which in a few left the potential's cell as it was.", "The energies of the metals with a U, and of O₂, F₂ and Cl₂, each have a shift that is fitted to measured formation enthalpies.", "A label such as Co1 counts that element's sites, in the structure's order.", "The formation energy is relative to Co's fitted energy, black P (measured enthalpies usually start from red P or else from white P, which lies higher) and O₂'s fitted energy.", "Its gap is called direct or indirect in the zone of the magnetic cell, which is twice as large as the crystal's primitive cell and folds its bands.", "In our tests on oxides, the gap in r²SCAN with a U missed measured ones by 0.5 eV on average, and was about as often too wide as too narrow.", "r²SCAN+U can choose the wrong magnetic order, or give one to a crystal that really has none."], "caution": "Some of these results are doubtful; see the notes after them.", "structure": {"cell": {"a": 9.432, "b": 9.37, "c": 9.439, "alpha": 109.39, "beta": 105.69, "gamma": 108.76}, "sites": [["Co", "2i", 0.087, 0.2954, 0.1955], ["Co", "2i", 0.2534, 0.7795, 0.7298], ["P", "2i", -0.0042, 0.6096, 0.35], ["P", "2i", 0.0698, 0.8183, 0.1862], ["P", "2i", 0.1868, 0.0937, 0.9336], ["P", "2i", 0.2991, 0.4462, 0.5916], ["P", "2i", 0.4146, 0.6423, 0.286], ["P", "2i", 0.4933, 0.8347, 0.0904], ["O", "2i", 0.0231, 0.6464, 0.208], ["O", "2i", 0.0304, 0.5704, 0.6916], ["O", "2i", 0.063, 0.7553, 1.0126], ["O", "2i", 0.1016, 0.1688, 0.8307], ["O", "2i", 0.1267, 0.9069, 0.8222], ["O", "2i", 0.1274, 0.7445, 0.5172], ["O", "2i", 0.1721, 0.3811, 0.6665], ["O", "2i", 0.1644, 0.1327, 0.09], ["O", "2i", 0.2126, 0.9649, 0.3263], ["O", "2i", 0.2219, 0.3327, 0.4082], ["O", "2i", 0.2556, 0.4803, 0.1916], ["O", "2i", 0.348, 0.6302, 0.6428], ["O", "2i", 0.3491, 0.7958, 0.9418], ["O", "2i", 0.3744, 0.1973, 0.9757], ["O", "2i", 0.4381, 0.6891, 0.1384], ["O", "2i", 0.4431, 0.4221, 0.6865], ["O", "2i", 0.4281, 0.9907, 0.7703], ["O", "2i", 0.4435, 0.7852, 0.431]], "relaxed_in": "r²SCAN+U (U = 2.3 eV on Co)", "before_relaxation": {"source": "a calculated one from the Materials Project", "space_group": "P-1", "cell": {"a": 9.461, "b": 9.464, "c": 9.555, "alpha": 109.34, "beta": 105.35, "gamma": 108.42}, "sites": [["Co", "2i", 0.1076, 0.3041, 0.2066], ["Co", "2i", 0.2579, 0.7763, 0.7277], ["P", "2i", 0.0022, 0.6058, 0.3521], ["P", "2i", 0.0635, 0.7969, 0.1693], ["P", "2i", 0.1859, 0.0931, 0.922], ["P", "2i", 0.2981, 0.4365, 0.5932], ["P", "2i", 0.4313, 0.6657, 0.3044], ["P", "2i", 0.4904, 0.8423, 0.0976], ["O", "2i", 0.0147, 0.6318, 0.2006], ["O", "2i", 0.0325, 0.5749, 0.6866], ["O", "2i", 0.0333, 0.7233, 0.9897], ["O", "2i", 0.0918, 0.1645, 0.8209], ["O", "2i", 0.1263, 0.9074, 0.8161], ["O", "2i", 0.1466, 0.7378, 0.5094], ["O", "2i", 0.1546, 0.3664, 0.6477], ["O", "2i", 0.1744, 0.1399, 0.084], ["O", "2i", 0.2223, 0.9335, 0.2909], ["O", "2i", 0.2362, 0.3268, 0.4123], ["O", "2i", 0.2718, 0.5131, 0.2405], ["O", "2i", 0.3541, 0.6211, 0.6484], ["O", "2i", 0.3566, 0.8042, 0.9423], ["O", "2i", 0.3694, 0.1969, 0.9499], ["O", "2i", 0.4157, 0.6987, 0.1427], ["O", "2i", 0.4299, 0.4046, 0.6995], ["O", "2i", 0.4353, 0.9839, 0.767], ["O", "2i", 0.4871, 0.8159, 0.454]]}}, "values": {"formation_energy_eV_per_atom": -2.089, "energy_above_hull_meV_per_atom": 65, "band_gap_eV": 0.79, "gap_is_direct": true, "least_direct_gap_eV": 0.79, "density_g_per_cm3": 2.91, "volume_Å3_per_atom": 12.99, "magnetic_order": "antiferromagnetic", "kind_of_order_is_decided_in_this_method": false, "net_moment_μB_per_formula_unit": 0.0, "dimensions_of_bonding": 3, "is_polar": false, "nearest_neighbours_Å": {"P–O": 1.44, "Co–O": 1.88}, "neighbours": {"Co1 and Co2": "6 O at 1.88 to 2.21 Å [CoO₆ octahedron, uneven bonds, angles 77 to 100°]", "P1, P2, P3, P4, P5 and P6": "4 O at 1.44 to 1.64 Å", "O1, O4, O7, O14 and O15": "2 P at 1.55 to 1.64 Å (127 to 145° apart)", "O2 and O5": "1 P at 1.52 Å and 2 Co at 2.10 to 2.21 Å", "O3, O6, O8, O10, O11, O12, O13 and O17": "1 P at 1.49 to 1.52 Å and 1 Co at 1.88 to 1.99 Å (P–O–Co 129 to 153°)", "O9 and O18": "1 P at 1.44 to 1.45 Å", "O16": "2 P at 1.54 and 1.63 Å (158° apart)"}, "shortest_distances_of_other_pairs_Å": {"Co–Co": 3.38}, "lowest_mixture_of_other_formulas": [{"formula": "CoP4O11", "space_group": "P2_1/c", "share_of_atoms": 0.615, "formation_energy_eV_per_atom": -2.236, "structure_is_from": "the Materials Project"}, {"formula": "CoP2O6", "space_group": "C2/c", "share_of_atoms": 0.346, "formation_energy_eV_per_atom": -2.231, "structure_is_from": "the Materials Project"}, {"formula": "O2", "share_of_atoms": 0.038}], "energy_above_that_mixture_meV_per_atom": 59}, "notes_on_the_results": {"notes": ["DFT reaches this structure both by itself and after a learned potential has taken the relaxation's first steps. No distortion of lower symmetry was looked for, except any that an order of spins or orbitals brings, so the crystal may be unstable against one.", "Its formula gives only the ratio of its atoms. Judged by their distances, some form P6O18 groups.", "The crystal's relaxation moved far from the starting structure.", "Through its 6 O, each Co shares an edge with 1 Co, and corners with 6 P. Through their 4 O, P1 and P3 each share corners with 3 Co and 2 P (P–O–P 127 to 137°). Through their 4 O, P2 and P5 each share corners with 1 Co and 2 P (P–O–P 127 to 158°). Through their 4 O, P4 and P6 each share corners with 2 Co and 2 P (P–O–P 131 to 158°).", "The crystal lies 65 meV per atom above another structure of this formula, one from the Materials Project in space group Pbcm. That structure has a formation energy of −2.154 eV per atom and 14.6 Å³ per atom, and is listed with 52 atoms in its primitive cell. On its own mesh of k-points, that structure's gap is 1.8 eV in r²SCAN+U (a full calculation may find another magnetic order, and a gap that differs by about 1 eV).", "Occupations of the d shells' natural orbitals, out of 1 for each spin, with U = 2.3 eV on Co: Co1, majority 1.00 × 3, 0.99 × 2 and minority 1.00, 0.33, 0.21, 0.16, 0.12; Co2, majority 1.00 × 3, 0.99 × 2 and minority 1.00, 0.31, 0.19, 0.16, 0.14.", "The electrons with a U may settle in several states, and this is the lowest that a search found in this cell."]}, "run_times": {"relaxation_and_ground_state": ["The learned potential PET-OMat, first guess at the structure, which DFT may not use (52 atoms): 32 s on 4 vCPUs (AMD EPYC).", "r²SCAN+U single point, 55 runs: from 17 s (52 atoms, 3×3×3 k-mesh, light settings) to 2.2 min (52 atoms, 4×4×4 k-mesh, spin-polarised) on 16 vCPUs, summing to 54 min.", "r²SCAN+U search for the lowest filling of the orbitals, 3 runs (spin-polarised, light settings): from 1.9 min (104 atoms, 4 k-points) to 4.2 min (52 atoms, 8 k-points) on 16 vCPUs (Intel Xeon), summing to 9.6 min.", "r²SCAN+U relaxation, 3 runs (52 atoms): from 78 s (3×3×3 k-mesh, 16 steps) to 1.9 min (18 k-points, spin-polarised, 12 steps) on 16 vCPUs (Intel Xeon), summing to 5.0 min.", "r²SCAN+U single point with band energies, 2 runs (104 atoms, 32 k-points, spin-polarised): 7.5 min (bands at 94 k-points) and 7.7 min (bands at 52 k-points) on 16 vCPUs (Intel Xeon).", "Together these used 22 vCPU-hours."]}}